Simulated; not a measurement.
{"formula": "CaPd(BO3)2", "space_group": "R-3", "property": "spin–orbit splittings at the band edges", "method": {"name": "r²SCAN with spin–orbit coupling", "program": "dft", "known_error": "In our tests on 11 semiconductors with no atom heavier than tellurium, r²SCAN's split-off energies were typically 5% under the measured ones (in Carrier and Wei, arXiv:cond-mat/0403409), while its gaps are usually too narrow, and its spin splittings have had only one test against measurement (Sakano et al., arXiv:1205.3005)."}, "notes": ["The bands, and so the gap, were made self-consistent with spin–orbit coupling, with no atom moved.", "The crystal has an inversion, which with time reversal keeps every level twofold, so no band's spins are split.", "Coordinates of k are in the reciprocal axes of the conventional cell.", "The remaining notes are on the crystal's structure and ground state.", "In our tests on compounds of Rh, Ir, Pd, Pt or Au with oxygen or a halogen, the gap in r²SCAN was typically 30 to 50% narrower than HSE06's, which may itself be too wide."], "structure": {"cell": {"a": 4.777, "c": 16.016}, "sites": [["Ca", "3a", 0, 0, 0], ["Pd", "3b", 0, 0, 0.5], ["B", "6c", 0, 0, 0.2341], ["O", "18f", 0.0274, 0.2999, 0.2393]], "relaxed_in": "r²SCAN", "starting_structure": "a calculated one from the Open Quantum Materials Database"}, "values": {"r²SCAN_gap_without_the_coupling_eV": 2.14, "r²SCAN_gap_with_the_coupling_eV": 2.15, "valence_top_at": "near k = (0.48, −0.17, 0.71)", "conduction_bottom_at": "near k = (0.03, 0.39, 0.74)", "valence_spin_splitting_meV": 0, "valence_spin_splitting_coefficient_α_eV_Å": 0, "conduction_spin_splitting_meV": 0, "conduction_spin_splitting_coefficient_α_eV_Å": 0}, "ground_state": {"method": "r²SCAN", "program": "dft", "energy_above_hull_meV_per_atom": 20, "magnetic_order": "none"}, "notes_on_the_results": {"notes": ["Without the coupling, neither edge is a threefold level that lies clear of the other bands, so no split-off energy is given."]}, "run_times": {"this_property": ["r²SCAN+SOC single point with band energies (10 atoms, 98 k-points, with a search for the band edges over many further k-points): 8 s on 16 vCPUs (AMD EPYC)."]}}